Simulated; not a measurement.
{"formula": "Sr2ScAlS5", "space_group": "Cmc2_1", "property": "effective masses", "method": {"name": "r²SCAN without spin–orbit coupling or phonons, as the bare bands' conductivity masses, averaged over each edge's carriers at 300 K", "program": "The DFT code and BoltzTraP2 26.3.1", "known_error": "In our tests against HSE06 with spin–orbit coupling, r²SCAN's mean masses were 8% off for the electrons of 12 semiconductors and 13% off for the holes of nine, which were mostly too light."}, "notes": ["A carrier's mass is the harmonic mean over directions.", "The distance to the next band is the least at one k-point, among the states within 0.1 eV of the edge.", "Coordinates of k are in the reciprocal axes of the conventional cell.", "The remaining notes are on the crystal's structure and ground state.", "The gap in r²SCAN is typically 20 to 30% too narrow, by our tests."], "structure": {"cell": {"a": 3.864, "b": 17.317, "c": 12.316}, "sites": [["Sr", "4a", 0, 0.1164, 0], ["Sr", "4a", 0, 0.1298, 0.3616], ["Sc", "4a", 0, 0.2101, 0.6544], ["Al", "4a", 0, 0.4393, 0.2479], ["S", "4a", 0, 0.0495, 0.647], ["S", "4a", 0, 0.2919, 0.0176], ["S", "4a", 0, 0.3132, 0.3019], ["S", "4a", 0, 0.3516, 0.6769], ["S", "4a", 0, 0.5007, 0.4039]], "relaxed_in": "r²SCAN", "starting_structure": "a calculated one from the Alexandria database"}, "values": {"electron_mass_mₑ": 0.69, "electron_masses_by_direction_mₑ": {"along a": 0.39, "along c": 0.73, "along b": 2.6}, "electron_density_of_states_mass_mₑ": 0.83, "effective_density_of_conduction_states_at_300_K_per_cm3": 1.9e+19, "conduction_bottom_at": "zone-boundary point k = (0, 1, 0)", "distance_to_the_next_conduction_band_eV": 0.35, "hole_mass_mₑ": 1.6, "hole_masses_by_direction_mₑ": {"along b": 0.84, "along a": 2.8, "along c": 3.2}, "hole_density_of_states_mass_mₑ": 1.9, "effective_density_of_valence_states_at_300_K_per_cm3": 6.7e+19, "valence_top_at": "Γ", "distance_to_the_next_valence_band_eV": 0.0}, "ground_state": {"method": "r²SCAN", "program": "dft", "energy_above_hull_meV_per_atom": 12, "magnetic_order": "none"}, "run_times": {"this_property": ["r²SCAN single point with band energies, 6 runs (18 atoms, 24 k-points): from 14 s (bands at 34 k-points) to 45 s (bands at 320 k-points) on 16 vCPUs (AMD EPYC), summing to 2.9 min.", "BoltzTraP2, band interpolation and Boltzmann transport (18 atoms, 10 bands, 410 irreducible k-points): 11 s on 4 vCPUs (Intel Xeon).", "Together these used 47 vCPU-minutes."]}}